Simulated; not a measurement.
{"formula": "Rb4RhAsCl12", "space_group": "P4/mmm", "property": "electric field gradients and quadrupole couplings", "method": {"name": "r²SCAN+rVV10", "program": "dft", "known_error": "In our tests on 74 crystals, none a known magnet or with a U, 83 quadrupole couplings lay typically 10% from the measured ones, but small ones can be far off, and in four salts with nearly degenerate d orbitals Fe's Mössbauer splittings were mostly 1.6 to 3 times too large."}, "notes": ["The gradients are for atoms at rest. Vzz is the tensor's principal value of largest size. A coupling is the size of eQVzz/h, for the isotope's tabulated quadrupole moment Q (Stone, IAEA, INDC(NDS)-0833, 2021). A site's number counts its element's sites in the structure's order.", "The gradients are those of the magnetic state, whose order, uneven filling of the orbitals or slight distortion can give a site a gradient or an asymmetry that the structure's symmetry forbids. Where it makes a site's atoms differ, the largest is given. An NQR line leaves out the hyperfine field of that order, which would split it.", "The remaining notes are on the crystal's structure and ground state.", "Without a U, r²SCAN+rVV10 can turn an insulating oxide or halide with moments into a metal.", "r²SCAN+rVV10 can give a metal moments that are too large, or that the real one lacks, and can choose the wrong order."], "caution": "Some of these results are doubtful; see the notes after them.", "structure": {"cell": {"a": 6.9, "c": 9.841}, "sites": [["Rb", "4i", 0, 0.5, 0.2348], ["Rh", "1a", 0, 0, 0], ["As", "1d", 0.5, 0.5, 0.5], ["Cl", "2g", 0, 0, 0.2393], ["Cl", "2h", 0.5, 0.5, 0.2656], ["Cl", "4j", 0.2399, 0.2399, 0], ["Cl", "4k", 0.2635, 0.2635, 0.5]], "relaxed_in": "r²SCAN+rVV10", "starting_structure": "a guess, made by putting other elements into another crystal's structure, and relaxing or resizing it with learned potentials"}, "values": {"sites": {"Rb": {"Vzz_1e21_V_per_m2": -1.07, "asymmetry": 0.52, "isotope": "87Rb", "quadrupole_coupling_size_MHz": 3.44, "highest_NQR_line_MHz": 1.8}, "Rh": {"Vzz_1e21_V_per_m2": -3.53, "asymmetry": 0.0}, "As": {"Vzz_1e21_V_per_m2": -0.1, "asymmetry": 0.0, "isotope": "75As", "quadrupole_coupling_size_MHz": 0.717, "highest_NQR_line_MHz": 0.359}, "Cl1": {"Vzz_1e21_V_per_m2": 19.1, "asymmetry": 0.0, "Vzz_axis": "along c (towards a neighbouring Rh)", "isotope": "35Cl", "quadrupole_coupling_size_MHz": 37.8, "highest_NQR_line_MHz": 18.9}, "Cl2": {"Vzz_1e21_V_per_m2": 26.0, "asymmetry": 0.0, "Vzz_axis": "along c (towards a neighbouring As)", "isotope": "35Cl", "quadrupole_coupling_size_MHz": 51.4, "highest_NQR_line_MHz": 25.7}, "Cl3": {"Vzz_1e21_V_per_m2": 18.7, "asymmetry": 0.06, "Vzz_axis": "at right angles to c (towards a neighbouring Rh)", "isotope": "35Cl", "quadrupole_coupling_size_MHz": 37.0, "highest_NQR_line_MHz": 18.5}, "Cl4": {"Vzz_1e21_V_per_m2": 26.2, "asymmetry": 0.01, "Vzz_axis": "at right angles to c (towards a neighbouring As)", "isotope": "35Cl", "quadrupole_coupling_size_MHz": 51.7, "highest_NQR_line_MHz": 25.9}}}, "ground_state": {"method": "r²SCAN+rVV10", "program": "dft", "energy_above_hull_meV_per_atom": 0, "magnetic_order": "ferromagnetic", "kind_of_order_is_decided_in_this_method": false}, "notes_on_the_results": {"notes": ["By Löwdin's projections, Cl1's p orbital along the axis of Vzz holds 1.62 electrons, and the two across it 1.95 each on average; Cl2's p orbital along the axis of Vzz holds 1.47 electrons, and the two across it 1.95 each on average; Cl4's p orbital along the axis of Vzz holds 1.47 electrons, and the two across it 1.95 each on average. These counts move charge from anions to cations, so they compare only between sites with like neighbours, and to about 0.03 electron. In our tests such counts followed large changes of a gradient, but not always those of about 10%.", "At Rb, Rh and As, a coarser mesh of k-points may change the gradient by up to a quarter, or by 0.04 × 10²¹ V/m² where it is small.", "The remaining notes are on the crystal's structure and ground state.", "The magnetic order is undecided, since the lowest states are too close to rank with confidence.", "The ground state's Fermi level lies about 0.4 eV below a gap of about 1.6 eV, with 2 holes between them for every 18 atoms."]}, "run_times": {"this_property": ["r²SCAN+rVV10 single point with electric field gradients, 2 runs (18 atoms, spin-polarised): 62 s (245 k-points) and 66 s (392 k-points) on 16 vCPUs (Intel Xeon).", "r²SCAN+rVV10 single point (18 atoms, 512 k-points, spin-polarised): 1.9 min on 16 vCPUs (Intel Xeon).", "Together these used 65 vCPU-minutes."]}}